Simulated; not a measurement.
{"formula": "La2Zn5Ga3", "space_group": "Ibam", "property": "relaxed structure and formation energy", "method": {"name": "r²SCAN", "program": "dft", "known_error": "On alloys and other crystals with few anions or none in our tests, it missed measured formation enthalpies by 0.05 eV per atom and volumes by 1.5% on average. Its competing phases and elements may have used any of our builds. Put on one zero, their energies agreed within 0.13 meV per atom in nine of ten, but about one magnetic run in fifty ended in another state."}, "notes": ["A learned potential took the relaxation's first steps, and DFT finished it. No distortion of lower symmetry was looked for, except any that an order of spins or orbitals brings, so the crystal may be unstable against one.", "The hull is built from a list of measured and predicted phases of these elements, in the same method. Most of those were relaxed by a learned potential and then loosely by DFT, which in a few left the potential's cell as it was.", "The states at the Fermi level are averaged over about 0.1 eV.", "A label such as Zn1 counts that element's sites, in the structure's order.", "The formation energy is relative to double hcp La, hcp Zn and α-Ga.", "Our list of phases has no other structure of this formula, so none was compared."], "structure": {"cell": {"a": 10.517, "b": 12.163, "c": 6.074}, "sites": [["La", "8j", 0.2474, 0.3759, 0], ["Zn", "4a", 0, 0, 0.25], ["Zn", "8g", 0, 0.2459, 0.25], ["Zn", "8j", 0.128, 0.6272, 0], ["Ga", "4b", 0.5, 0, 0.25], ["Ga", "8j", 0.1357, 0.1255, 0]], "relaxed_in": "r²SCAN", "before_relaxation": {"source": "a calculated one from the Alexandria database", "space_group": "Ibam", "cell": {"a": 10.632, "b": 12.226, "c": 6.121}, "sites": [["La", "8j", 0.2467, 0.3758, 0], ["Zn", "4a", 0, 0, 0.25], ["Zn", "8g", 0, 0.2452, 0.25], ["Zn", "8j", 0.1284, 0.6275, 0], ["Ga", "4b", 0.5, 0, 0.25], ["Ga", "8j", 0.1373, 0.125, 0]]}}, "values": {"formation_energy_eV_per_atom": -0.543, "energy_above_hull_meV_per_atom": 0, "cohesive_energy_eV_per_atom": 2.92, "band_gap_eV": 0.0, "states_at_fermi_level_per_eV_per_atom": 0.28, "unenhanced_sommerfeld_coefficient_mJ_per_K2_per_mol_of_atoms": 0.65, "density_g_per_cm3": 6.96, "volume_Å3_per_atom": 19.43, "magnetic_order": "none", "dimensions_of_bonding": 3, "is_polar": false, "nearest_neighbours_Å": {"Zn–Ga": 2.49, "La–Ga": 3.26}, "neighbours": {"La": "6 Ga (1 at 3.26, 3 at 3.28 and 2 at 3.37 Å) and 10 Zn at 3.29 to 3.41 Å", "Zn1": "4 Ga at 2.58 Å, 4 Zn (2 at 2.99 and 2 at 3.04 Å) and 4 La at 3.41 Å [distorted cuboctahedron]", "Zn2": "3 Ga (2 at 2.55 and 1 at 3.09 Å), 5 Zn (2 at 2.55, 1 at 2.99 and 2 at 3.04 Å) and 4 La at 3.40 Å [distorted cuboctahedron]", "Zn3": "3 Ga (1 at 2.49 and 2 at 2.55 Å), 2 Zn at 2.55 Å and 4 La (2 at 3.29, 1 at 3.30 and 1 at 3.31 Å)", "Ga1": "6 Zn (4 at 2.55 and 2 at 3.09 Å), 2 Ga at 3.04 Å and 4 La at 3.37 Å [distorted cuboctahedron]", "Ga2": "5 Zn (1 at 2.49, 2 at 2.55 and 2 at 2.58 Å) and 4 La (1 at 3.26 and 3 at 3.28 Å)"}, "lowest_mixture_of_other_formulas": [{"formula": "LaZn2Ga2", "space_group": "I4/mmm", "share_of_atoms": 0.5, "formation_energy_eV_per_atom": -0.59, "structure_is_from": "Alexandria"}, {"formula": "LaZn3Ga", "space_group": "I4mm", "share_of_atoms": 0.5, "formation_energy_eV_per_atom": -0.495, "structure_is_from": "Alexandria"}], "energy_above_that_mixture_meV_per_atom": 0}, "notes_on_the_results": {"notes": ["No lower state came from starting with parallel or opposed spins.", "Its electrons could fill whole bands, but these overlap the next by at least 1.29 eV."]}, "run_times": {"relaxation_and_ground_state": ["The learned potential PET-MAD, first guess at the structure, which DFT may not use (20 atoms): 14 s on 4 vCPUs (AMD EPYC).", "r²SCAN single point, 2 runs (20 atoms): 17 s (96 k-points, light settings) and 23 s (32 k-points, spin-polarised) on 4 vCPUs (AMD EPYC).", "r²SCAN single point, 9 runs: from 14 s to 25 s (both of those: 20 atoms, 96 k-points, spin-polarised, light settings) on 16 vCPUs (AMD EPYC), summing to 2.8 min.", "r²SCAN relaxation, 2 runs (20 atoms): 19 s (96 k-points, 6 steps) and 24 s (256 k-points, 4 steps) on 16 vCPUs (AMD EPYC).", "r²SCAN single point with band energies (20 atoms, 144 k-points, bands at 117 k-points): 28 s on 16 vCPUs (AMD EPYC).", "Together these used 68 vCPU-minutes."]}}